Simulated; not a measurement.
{"formula": "Fr2ZrW3O12", "space_group": "C2", "property": "point defect", "of": {"defect": "Zr on W's site", "site": ["W", "4c", 0.247, 0.735, 0.9796]}, "method": {"name": "r²SCAN supercell at one k-point, searched from several starting structures in PBEsol, relaxed in VASP, given its energies by single points in our DFT code, corrected for its size, and set against HSE06's band edges", "program": "VASP 6.6.1 for the supercells' structures, with our DFT code for their energies, our DFT code for the band edges and the permittivity, our DFT code for the search for higher spins, and pydefect 0.10.1 for the correction", "known_error": "This sort of defect wasn't checked systematically, but donors' levels deeper than 0.1 eV were 0.4 eV from measured ones on average, and anion vacancies' 0.6 eV; formation energies were 0.5 eV off for Schottky and Frenkel pairs, nearly all in halides, and a like calculation of neutral oxygen vacancies was 0.8 eV off. All those tests but the oxygen vacancies' had VASP's energies for the supercells, and not our DFT code's. For those energies the cells weren't relaxed again in our DFT code, which would usually change the energies only slightly."}, "notes": ["Where Zr has a partly filled d or f shell, its levels are less sure, since r²SCAN misplaces such a shell.", "The remaining notes are on the crystal's structure and ground state.", "Nearly all the compounds of Fr from which the hull is built are copies of like elements' compounds, so a missing competing phase is likelier than usual.", "In a wide-gap oxide of Ti, V, Nb, Ta, Mo or W, the gap in r²SCAN is typically 0 to 15% below the measured edge of absorption, by our tests."], "caution": "Some of these results are doubtful; see the notes after them.", "structure": {"cell": {"a": 12.809, "b": 7.478, "c": 7.409, "beta": 124.93}, "sites": [["Fr", "4c", 0.1274, 0, 0.3775], ["Zr", "2a", 0, 0.5262, 0], ["W", "2b", 0, 0.4798, 0.5], ["W", "4c", 0.247, 0.735, 0.9796], ["O", "4c", 0.0617, 0.5257, 0.3288], ["O", "4c", 0.1214, 0.3238, 0.689], ["O", "4c", 0.1275, 0.6922, 0.6924], ["O", "4c", 0.1316, 0.3288, 0.0577], ["O", "4c", 0.1354, 0.718, 0.0659], ["O", "4c", 0.1901, 0.0125, 0.9399]], "relaxed_in": "r²SCAN", "starting_structure": "a guess, made by putting other elements into another crystal's structure, with its cell estimated from like compounds, by learned potentials and a fit to DFT's volumes"}, "values": {"host_band_gap_eV": 4.39, "stable_charges": null, "transition_levels": [{"charges": "+2/+1", "above_valence_band_eV": 0.92, "below_conduction_band_eV": 3.46}, {"charges": "+1/0", "above_valence_band_eV": null, "below_conduction_band_eV": null}, {"charges": "0/-2", "above_valence_band_eV": null, "below_conduction_band_eV": null}], "formation_energy_with_fermi_level_at_valence_band_top_eV": {"+2": null, "+1": null, "0": null, "-1": 4.9, "-2": 6.04}, "formation_energy_with_fermi_level_in_mid_gap_eV": 1.66, "growth_for_these_energies": {"favours_the_defect": "most", "chemical_potentials_from_elements_at_0_K_eV": {"Zr": -9.03, "W": -6.55}, "in_equilibrium_with": ["O₂ gas at 1000 K and 1 bar", "solid ZrO₂ from the Materials Project", "solid Fr₂WO₄ (structure by analogy)"]}, "opposite_growth": {"chemical_potentials_from_elements_at_0_K_eV": {"Zr": -4.86, "W": 0.0}, "in_equilibrium_with": ["elemental W", "solid Fr₂WO₄ (structure by analogy)", "solid FrW₃O₉ (structure by analogy)"], "adds_to_formation_energy_eV": 2.39}, "unpaired_electrons": {"+2": null, "+1": null, "0": 0, "-2": 0}}, "ground_state": {"method": "r²SCAN", "program": "our DFT code", "energy_above_hull_meV_per_atom": 0, "magnetic_order": "none"}, "notes_on_the_results": {"notes": ["Charges from +2 to −2 were calculated, in a supercell of 72 atoms whose images lie 10.5 Å apart. There, at one mean-value k-point, away from Γ, VASP relaxed 16 defect structures with PBEsol, and then, with r²SCAN, the best at each charge that the defect held. A relaxation stops, often at its first step in the second functional, once it is predicted to gain under 4 meV more in the first or 8 meV in the second, and that gain is counted. One that runs out of steps may have up to 50 meV left. The size correction (after Kumagai and Oba) uses a static permittivity of 19 to 26 by axis. Of two sites it is on the one that is lowest at a charge of −2, by 0.03 eV in PBEsol. Its other charges were started only there, and on another site its levels may differ.", "Aligned by the mean electrostatic potential, HSE06's valence-band top lies 0.71 eV below r²SCAN's, and its conduction-band bottom 0.38 eV above r²SCAN's, whose gap is 3.29 eV with the supercell's settings. These values leave out spin–orbit coupling, which narrows the ground state's gap by 0.05 eV. Unless it is said below, a deep level stays put while those edges move, so its depth changes by that edge's shift.", "The formation energies and levels are from single points in our DFT code with r²SCAN, at the same k-point, on the structures that VASP relaxed: the perfect cell's and the defect's at charges of +2, +1, 0, −1 and −2. The elements' energies are our DFT code's too, as the chemical potentials are. The structures, the spins, the orbitals that decide which states count and the relaxation that follows a capture are VASP's. So are r²SCAN's own gap and band edges above, and the energy by which the perfect crystal traps a carrier, which therefore compares only roughly with the energies here.", "At a charge of −2, it has 6 O at 2.03 to 2.19 Å, where W had 6 O at 1.79 to 2.16 Å. At a charge of +1, with one unpaired electron and 85% of the atoms' spin on two O, it has 7 O at 1.99 to 2.29 Å, where W had 6 O at 1.79 to 2.16 Å, and lies 0.7 Å off the site, and 2 O atoms have moved 0.9 to 1.0 Å off their sites, and two O have formed a bond of 1.36 Å. At a charge of +2, with two unpaired electrons and 82% of the atoms' spin on three O, it has 7 O at 1.92 to 2.29 Å, where W had 6 O at 1.79 to 2.16 Å, and lies 0.8 Å off the site, and 2 O atoms have moved 0.8 to 1.0 Å off their sites, and two O have formed a bond of 1.35 Å.", "At a charge of 0 it or the atoms near it can rearrange, but the best such structure that was found misses being stable by 0.32 eV where it comes nearest: it has 6 O at 2.00 to 2.14 Å, where W had 6 O at 1.79 to 2.16 Å, and lies 0.3 Å off the site, and 2 O atoms have moved 0.7 to 0.9 Å off their sites, and two O have formed a bond of 1.50 Å.", "Where a closed shell's last filled and first empty orbitals lay close in energy and were at least partly localised, our DFT code relaxed it in r²SCAN both without spin and as a triplet. For the charge of +2, where they lay 0.27 eV apart, the triplet was then relaxed in VASP too, and there it lies 0.47 eV lower than the closed shell, and so takes its place. No state with opposed spins and no net moment was sought.", "The closed shell at a charge of 0 came out unstable beside a stable open one, from whose structure it wasn't started. So a lower form or spin of it may have been missed, and its energy and levels aren't settled.", "These numbers aren't settled, and are only for information. With the Fermi level at the valence-band top, the formation energy came out at 3.61 eV at a charge of 0.", "O₂ is taken as no richer than at 1000 K and 1 bar, and all else is at 0 K. With the Fermi level less than 1.37 eV below the conduction-band bottom its energy is below zero, so it would form until it had pushed the Fermi level back.", "By this method, the last hole at a charge of +2 is bound hardly more deeply, if at all, than one that traps itself in the perfect crystal, which gains 0.79 eV with its self-interaction avoided. So it may belong or pass to the host, and that charge may not be stable. Each charge's spin was chosen at a k-point that splits degenerate levels, and in PBEsol unless another came close there or a triplet was run as above, so a higher one may be the true one. Only the nearest neighbours are listed, so longer bonds may be left out. In such a compound of W, HSE06's gap may be too wide as well as too narrow, and the levels' depths err with it. The edges' error also passes into the formation energies of charged states, and of those with a shallow or localised carrier.", "With two or more holes, this defect may have a lower structure than the search found, since two O atoms can then bond, and not every pair was tried. So the values that this is likeliest to change aren't given, and the others are for the structures that were found."]}, "run_times": {"this_property": ["Our DFT code, r²SCAN single point, 7 runs: from 34 s (18 atoms, 3×3×3 k-mesh) to 7.4 min (72 atoms, 1 k-point, spin-polarised, charged cell) on 4 vCPUs (Intel Xeon), summing to 29 min.", "Our DFT code, HSE06 single point with band energies (18 atoms, 16 k-points, bands at 2 k-points): 1.7 min on 16 vCPUs (Intel Xeon).", "Our DFT code, r²SCAN single point with band energies (18 atoms, 4×4×4 k-mesh, bands at 4 k-points): 93 s on 4 vCPUs (Intel Xeon).", "Our DFT code, r²SCAN DFPT Γ-point phonons, permittivity and Born charges with their ground state (18 atoms, 3×3×3 k-mesh, 4×4×4 k-mesh for the field's response in a reduced basis): 8.2 min on 16 vCPUs (AMD EPYC).", "pydefect, finite-size charge corrections, 20 runs: 1 to 4 s each on 4 vCPUs, summing to 43 s.", "Our DFT code, r²SCAN relaxation of a supercell's atoms, to compare its spins, 2 runs (72 atoms, 1 k-point): 83 s (3 steps) and 21 min (spin-polarised, 7 steps) on 4 vCPUs (Intel Xeon).", "Its runs, timed or not, include those on the perfect crystal, and any on an element, but not those behind its hull of competing phases."]}}